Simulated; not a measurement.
{"formula": "AgTaO3", "space_group": "P4/mbm", "property": "spin–orbit splittings at the band edges", "method": {"name": "r²SCAN with spin–orbit coupling", "program": "dft", "known_error": "In our tests on 11 semiconductors with no atom heavier than tellurium, r²SCAN's split-off energies were typically 5% under the measured ones (in Carrier and Wei, arXiv:cond-mat/0403409), while its gaps are usually too narrow, and its spin splittings have had only one test against measurement (Sakano et al., arXiv:1205.3005)."}, "notes": ["The bands, and so the gap, were made self-consistent with spin–orbit coupling, with no atom moved.", "The crystal has an inversion, which with time reversal keeps every level twofold, so no band's spins are split.", "The remaining notes are on the crystal's structure and ground state.", "r²SCAN puts Cu's and Ag's filled d levels too high, so such a compound's gap is typically 0.8 to 1.5 eV too narrow, and can close."], "values": {"r²SCAN_gap_without_the_coupling_eV": 2.09, "r²SCAN_gap_with_the_coupling_eV": 2.02, "valence_top_at": "M", "conduction_bottom_at": "M", "valence_spin_splitting_meV": 0, "valence_spin_splitting_coefficient_α_eV_Å": 0, "conduction_spin_splitting_meV": 0, "conduction_spin_splitting_coefficient_α_eV_Å": 0}, "structure": {"cell": {"a": 5.537, "c": 3.963}, "sites": [["Ag", "2c", 0, 0.5, 0.5], ["Ta", "2a", 0, 0, 0], ["O", "2b", 0, 0, 0.5], ["O", "4g", 0.2044, 0.7044, 0]], "relaxed_in": "r²SCAN", "starting_structure": "a calculated one from the Open Quantum Materials Database"}, "ground_state": {"method": "r²SCAN", "program": "dft", "energy_above_hull_meV_per_atom": 2, "magnetic_order": "none"}, "notes_on_the_results": {"notes": ["Without the coupling, neither edge is a threefold level that lies clear of the other bands, so no split-off energy is given."]}, "run_times": {"this_property": ["r²SCAN+SOC single point with band energies (10 atoms, 72 k-points, with a search for the band edges): 36 s on 16 vCPUs (AMD EPYC)."]}}